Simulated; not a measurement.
{"film": "amorphous InGaZnO₄", "defect": "one added H", "method": "Plane-wave PAW DFT in VASP 6.6.1, with the potentials In_d, Ga_d_GW, Zn, O and H, at 450 eV, in a periodic amorphous cell of about 72 metal atoms, made self-consistent at the one k-point (¼, ¼, ¼). Each run begins with a rough one in PBEsol, which in a charged cell gives a BRMIX warning, as it starts from neutral atoms. Every run is a single point at a structure that r²SCAN relaxed in our DFT code, in a cell that a learned potential had quenched. A defect's structure is a minimum from a search about one site. It needn't be the lowest there, nor its charge the stable one. The cell has one defect for about 100 O, and a uniform background cancels any charge. Its O are matched to the perfect film's by the least movement, which also names any vacant site, and a distance from the defect is from the nearest of that site and its H. r²SCAN and LAK are meta-GGAs, and HSE06 is a screened hybrid. A quadrupole coupling, as NMR sees it, is C_Q = eQV_zz/h, where V_zz is the largest principal value in size of the electric field gradient at the nucleus, with the atoms at rest and no spin. η is that tensor's asymmetry, from 0 to 1, and near 1 the sign of C_Q means little. Q is 2.85783 for ²H, −25.58 for ¹⁷O, 772 for ¹¹⁵In, 107 for ⁷¹Ga and 122 for ⁶⁷Zn, in mb (Pyykkö, Mol. Phys. 116, 1328, 2018), the last good to 8%. The cores are frozen, so their polarisation is left out. The atoms described are any H, any hydroxyl's O, the nearest metal to any H on metal and, where electrons are trapped, the nearby metal or pair of metals whose spheres gain most s electrons in r²SCAN. Beside an H, those must also match the metals that hold the electrons in our DFT code. If that leaves no O or no metal, the most changed one is added, which is that within 4 Å whose 1s level the defect moves most, up or down. In, Ga and Zn count as bonded to O within 2.65, 2.35 and 2.5 Å, and to H within 2.45, 2.2 and 2.25, and H to O within 1.3.", "film's_making": "The film is modelled by 8 cubic, periodic and stoichiometric cells of 168 atoms, with no surface and no hydrogen of their own. A learned potential cooled each from a melt, at 10 K/ps from 1,900 to 700 K, at no pressure. r²SCAN relaxed the cells to zero pressure, though a cube keeps a shear stress of about 1 GPa, and aged them: it put a vacancy (neutral, and +2) or a proton at each O, or a hydride beside each metal atom, relaxed, undid that and relaxed again, and kept any form that was over 0.04 eV lower with no O–O or metal–metal bond. A wider search can still find lower ones. A sputtered or ALD film isn't made so, and its structure may differ.", "known_errors": "Against PySCF's r²SCAN with all electrons in 11 small molecules, the gradients at In, Ga and Zn were on average 10 to 12% too small with the usual potentials, and 2 to 4% with semicore ones, which free the next s and p shells. With either they were about 4% too small at O, and 3% too large at H. In four cells of amorphous InGaZnO₄, semicore potentials raised In's by 10%, Ga's by 9% and Zn's by 4%. No value here is corrected for that. In five defects' cells with the usual potentials, a cutoff of 600 eV or four k-points moved an element's in r²SCAN by under 1% on average. No larger cell was tried, and no second code has repeated a film.", "lab_check": "Against seven measured couplings of Zn, Ga and O in crystalline oxides and hydroxides, r²SCAN's median miss was 20%, which misses our bar of 15%, LAK's 20% and HSE06's 18%. r²SCAN's were 20 to 26% too small at three Ga, 43% at the one Zn, and up to 17% too large at three O. With semicore potentials, which we tried afterwards, its median miss was 18%. We found none at In or H, or in a film.", "series": "Quadrupole couplings: added H atoms in amorphous InGaZnO₄", "cell": {"name": "cell 2, site 83", "atoms_with_no_defect": "In24 Ga24 Zn24 O96", "side_Å": 12.93, "film's_density_g/cm³": 5.84}, "charge": "−1", "hydrogen_is": "a hydroxyl", "atoms_within_4_Å_of_the_defect_or_described_below,_by_their_numbers_in_this_cell,_xyz_in_Å": "H 168: 0.00 0.00 0.00; O 158: -0.61 0.63 0.43; O 83: 1.81 0.30 -0.31; O 155: -1.04 -1.89 -0.23; Ga 42: 1.31 1.39 1.17; Zn 63: -0.58 2.11 -0.97; Ga 34: -2.28 -0.58 0.56; O 73: 1.22 -1.71 1.71; In 19: -0.30 -1.95 -2.18; Ga 27: -0.19 -2.79 1.19; O 98: 0.64 3.01 0.46; O 97: 0.54 1.27 2.89; In 2: 2.86 -1.44 0.26; O 145: -2.18 -0.56 2.41; O 159: -3.29 0.94 0.15; Zn 57: -1.40 1.09 2.95; O 165: 1.76 -2.73 -1.34; Zn 50: 2.87 1.03 -1.87; In 21: -1.94 0.94 -2.89; O 110: 1.05 -1.13 -3.53; O 111: 1.43 1.75 -3.20; O 105: 3.00 1.69 1.97", "about_this_form": ["Its H is bonded as at charge +1, and metals nearby trap the two further electrons. Except in Ga-rich films with no In, such forms nearly always lie over their site's form at +1 in HSE06, even with the Fermi level at the conduction edge.", "The film doesn't go back once this defect is undone, so its changes include a lasting rearrangement."], "nuclei": [{"nucleus": "²H of atom 168", "is": "a hydroxyl's H", "neighbours_(and_how_many_O_each_metal_has)": "nearest O at 0.977 and 1.86 Å; its O has Zn at 2.04 Å (3 O), Ga at 2.06 Å (5 O), Ga at 2.20 Å (5 O)", "C_Q_MHz": {"r²SCAN": 0.255, "LAK": 0.254, "HSE06": 0.258}, "η": {"r²SCAN": 0.03, "LAK": 0.03, "HSE06": 0.03}}, {"nucleus": "¹⁷O of atom 158", "is": "a hydroxyl's O", "neighbours_(and_how_many_O_each_metal_has)": "Zn at 2.04 Å (3 O), Ga at 2.06 Å (5 O), Ga at 2.20 Å (5 O); H at 0.977 Å", "from_the_defect_Å": 0.98, "in_the_perfect_film": "Zn at 1.90 Å (5 O), In at 2.04 Å (5 O), In at 2.19 Å (6 O)", "moved_from_there_Å": 2.09, "in_the_perfect_film_in_r²SCAN": {"C_Q_MHz": 3.83, "η": 0.23}, "C_Q_MHz": {"r²SCAN": -4.72, "LAK": -5.12, "HSE06": -4.81}, "η": {"r²SCAN": 0.54, "LAK": 0.47, "HSE06": 0.58}}, {"nucleus": "¹¹⁵In of atom 21", "is": "a metal with a share of the trapped electrons", "neighbours": "O at 2.12, 2.15 and 2.19 Å; nearest metal Zn at 2.63 Å", "from_the_defect_Å": 3.6, "in_the_perfect_film": "O at 2.04, 2.06, 2.09, 2.14 and 2.41 Å; nearest metal Ga at 3.07 Å", "moved_from_there_Å": 0.44, "s_electrons_gained_in_r²SCAN": 0.18, "in_the_perfect_film_in_r²SCAN": {"C_Q_MHz": -202, "η": 0.97}, "C_Q_MHz": {"r²SCAN": -238, "LAK": -254, "HSE06": -259}, "η": {"r²SCAN": 0.27, "LAK": 0.24, "HSE06": 0.27}}, {"nucleus": "⁶⁷Zn of atom 63", "is": "a metal with a share of the trapped electrons", "neighbours": "O at 2.02, 2.04 and 2.08 Å; nearest metal In at 2.63 Å", "from_the_defect_Å": 2.39, "in_the_perfect_film": "O at 1.90, 2.11, 2.12, 2.14 and 2.18 Å; nearest metal Ga at 2.82 Å", "moved_from_there_Å": 1.03, "s_electrons_gained_in_r²SCAN": 0.08, "in_the_perfect_film_in_r²SCAN": {"C_Q_MHz": -17.8, "η": 0.63}, "C_Q_MHz": {"r²SCAN": 47.0, "LAK": 48.3, "HSE06": 47.7}, "η": {"r²SCAN": 0.11, "LAK": 0.08, "HSE06": 0.1}}], "other_atoms_within_4_Å": {"columns": "the atom (and its neighbours), its distance from the defect in Å, C_Q in MHz in the perfect film in r²SCAN, the same here in r²SCAN, LAK and HSE06, and η here in r²SCAN", "rows": ["O 83 (InGaZn, was InGaZn2) 1.86 4.81 4.44 4.23 4.60 0.71", "O 155 (InGa2) 2.17 5.12 6.04 5.72 6.23 0.30", "Ga 42 (5 O, was 4 O) 2.25 20.7 17.2 17.2 17.6 0.56", "Ga 34 (5 O, was 4 O) 2.42 -16.5 -8.4 -8.5 -8.9 0.23", "O 73 (InGa2) 2.71 4.86 4.32 4.06 4.49 0.41", "In 19 (5 O, was 6 O) 2.94 -159 -186 -184 -197 0.45", "Ga 27 (4 O) 3.04 16.6 -11.0 -11.0 -11.7 0.79", "O 98 (InGaZn2) 3.11 -2.71 -2.61 -2.51 -2.66 0.91", "O 97 (Ga2Zn) 3.20 -4.85 -4.08 -3.93 4.22 0.99", "In 2 (6 O) 3.21 73 171 168 180 0.35", "O 145 (In2GaZn, was InGaZn) 3.30 3.85 2.26 2.09 2.39 0.87", "O 159 (GaZn2) 3.42 5.93 5.32 5.04 5.54 0.68", "Zn 57 (4 O) 3.44 -22.9 -18.9 -19.2 -19.7 0.82", "O 165 (In4) 3.51 -2.32 -1.87 -1.83 -1.91 0.60", "Zn 50 (4 O) 3.58 -31.4 -14.6 -14.8 -15.1 0.81", "O 110 (In2Ga) 3.85 5.23 5.41 5.03 5.67 0.67", "O 111 (Ga2Zn) 3.92 4.42 5.43 5.10 5.64 0.23", "O 105 (InGa2, was InGa2Zn) 3.97 3.63 5.23 4.92 5.42 0.52"]}, "run_times": ["r²SCAN ground state, with core levels and field gradients, in VASP, 2 runs (168 to 169 atoms): 644 to 1,333 s each on 16 vCPUs (AMD EPYC).", "LAK ground state, with core levels and field gradients, in VASP (169 atoms): 662 s on 16 vCPUs (Intel Xeon).", "HSE06 ground state, with core levels and field gradients, in VASP (169 atoms): 3,541 s on 16 vCPUs (AMD EPYC)."]}